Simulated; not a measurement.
{"formula": "C5H6AgN3O2", "space_group": "Fdd2", "property": "refractive index and optical absorption", "method": {"name": "r²SCAN+rVV10 by independent particles, moved to HSE06's gap, without excitons, local fields, phonons or spin–orbit coupling", "program": "dft", "known_error": "In our tests on 54 crystals with direct gaps over 1.2 eV, it missed the refractive index measured below the gap by 3% on average, while Abbe numbers were about a quarter too high, and absorption near the edge was often only half the measured."}, "notes": ["Local fields would lower the index and the absorption most for light polarised perpendicular to its layers. In our tests on four layered semiconductors, that index less the one within the layers was 0.2 to 0.6 too high, so a large birefringence may be half the real one, and a small one many times too small or of the wrong sign.", "The onsets share the error of HSE06's gap. In our tests on 80 compounds of Cu or Ag, HSE06 missed the measured gap by 0.35 eV on average, and was usually too narrow.", "Coordinates of k are in the reciprocal axes of the conventional cell.", "The remaining notes are on the crystal's structure and ground state.", "r²SCAN+rVV10 puts Cu's and Ag's filled d levels too high, so such a compound's gap is typically 0.6 to 1.1 eV too narrow, and can close."], "structure": {"cell": {"a": 28.34, "b": 29.376, "c": 3.558}, "sites": [["Ag", "16b", 0.0045, 0.1263, -0.0015], ["C", "16b", 0.0633, 0.2353, 0.1324], ["C", "16b", 0.0665, 0.3131, 0.9343], ["C", "16b", 0.0926, 0.3548, 0.8315], ["C", "16b", 0.1122, 0.0149, 0.6066], ["C", "16b", 0.1113, 0.1132, 0.7018], ["O", "16b", 0.0227, 0.3151, 0.9764], ["O", "16b", 0.0875, 0.4251, 0.5844], ["N", "16b", 0.0679, 0.388, 0.6582], ["N", "16b", 0.0736, 0.1197, 0.8148], ["N", "16b", 0.0901, 0.274, 0.9911], ["H", "16b", 0.0375, 0.2468, 0.3375], ["H", "16b", 0.0441, 0.2183, 0.9051], ["H", "16b", 0.0877, 0.211, 0.2582], ["H", "16b", 0.0865, 0.0151, 0.8348], ["H", "16b", 0.1021, 0.0398, 0.3959], ["H", "16b", 0.1116, 0.4811, -0.0203]], "relaxed_in": "r²SCAN+rVV10", "starting_structure": "a measured one from the Crystallography Open Database"}, "values": {"refractive_index_at_long_wavelengths": 1.78, "electronic_permittivity": 3.18, "refractive_index_at_589_nm": 1.85, "refractive_index_at_589_nm_by_polarisation": {"along a": 1.97, "along b": 1.89, "along c": 1.67}, "birefringence_at_long_wavelengths": 0.272, "birefringence_at_589_nm": 0.295, "abbe_number": 15, "onset_of_direct_absorption_at_1_per_μm_eV": 3.05, "onset_above_band_gap_eV": 0.01, "onset_of_direct_absorption_at_10_per_μm_eV": 4.16, "direct_absorption_at_589_nm_per_μm": 0, "efficiency_of_an_ideal_solar_cell_0.5_μm_thick_by_direct_absorption_percent": 3.2}, "ground_state": {"method": "r²SCAN+rVV10", "program": "dft", "energy_above_hull_meV_per_atom": 398, "magnetic_order": "none"}, "notes_on_the_results": {"notes": ["Every transition is moved up by 1.24 eV, which makes the least direct gap 3.04 eV, as in HSE06. That is also its band gap.", "The transition across r²SCAN+rVV10's least direct gap, at the zone-boundary point k = (0.5, 0.5, 0.5), is weak: its Kane energy 2|p|²/m is 0.05 eV, as a mean over polarisations (0.02 along a, 0.00 along b and 0.12 along c). The first transition at that point whose mean Kane energy is 1 eV or more lies 1.33 eV higher.", "Some polarisation reaches 1 per μm at 3.04 eV, and at 3.18 eV all of them do, a spread of 0.14 eV. By axis, it is first reached at 3.16 eV along a, 3.18 eV along b and 3.04 eV along c.", "Up to 10 eV, the mean ε₂, smoothed by 0.1 eV, has peaks of 0.46 at 3.5 eV, 5.8 at 4.3 eV, 1.8 at 5.9 eV and 3.6 at 6.7 eV.", "Sunlight (AM1.5G) offers 1.6 mA/cm² above the band gap of 3.04 eV, of which a film 500 nm thick on a mirror, with no reflection at its front, absorbs 1.3. With only the radiative loss of a perfect absorber with that gap, a film's efficiency would be 3.2%.", "The remaining notes are on the crystal's structure and ground state.", "Its volume ends 5% smaller than in the measured structure from which it began. The calculation leaves out thermal and zero-point expansion."]}, "run_times": {"this_property": ["HSE06 single point with band energies (68 atoms, 10 k-points, bands at 3 k-points): 55 s on 32 vCPUs (AMD EPYC).", "r²SCAN+rVV10 single point with independent-particle optics (68 atoms, 20 k-points, 10-point k-mesh for the optics, 317 bands, k·p interpolation between the k-points): 59 s on 16 vCPUs (AMD EPYC).", "r²SCAN+rVV10 single point with independent-particle optics (68 atoms, 20 k-points, 1 k-point for the optics, 90 empty bands): 71 s on 16 vCPUs (AMD EPYC).", "Together these used 64 vCPU-minutes."]}}